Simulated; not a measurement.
{"formula": "KAsF6", "space_group": "R-3m", "property": "point defect", "of": {"defect": "S on F's site"}, "method": {"name": "r²SCAN supercell at one k-point, searched from several starting structures in PBEsol, relaxed in VASP, given its energies by single points in our DFT code, corrected for its size, and set against HSE06's band edges", "program": "VASP 6.6.1 for the supercells' structures, with our DFT code for their energies, our DFT code for the band edges and the permittivity, and pydefect 0.10.1 for the correction", "known_error": "Twenty-four acceptors' levels were 0.26 eV from measured ones on average, and mostly too deep; formation energies were 0.5 eV off for Schottky and Frenkel pairs, nearly all in halides, and a like calculation of neutral oxygen vacancies was 0.8 eV off. All those tests but the oxygen vacancies' had VASP's energies for the supercells, and not our DFT code's. The cells weren't relaxed again in our DFT code, which would usually change the energies only slightly. A capture's relaxation and emission peak are more sensitive to that."}, "notes": ["Charges from +3 to −1 were calculated, in a supercell of 64 atoms whose images lie 9.8 Å apart. There, at one mean-value k-point, away from Γ, VASP relaxed 15 defect structures with PBEsol, and then, with r²SCAN, the best at each charge that the defect held. A relaxation stops, often at its first step in the second functional, once it is predicted to gain under 4 meV more in the first or 8 meV in the second, and that gain is counted. One that runs out of steps may have up to 50 meV left. The size correction (after Kumagai and Oba) uses a static permittivity of 4.6 to 5.3 by axis.", "The remaining notes are on the crystal's structure and ground state.", "A measured crystal that otherwise matches it is reported with a distortion to a lower symmetry, which the calculated one lacks.", "The gap of a halide in r²SCAN is typically 25 to 35% too narrow, by our tests."], "caution": "Some of these results are doubtful; see the notes after them.", "values": {"host_band_gap_eV": 7.96, "stable_charges": [3, 2, 1, 0, -1], "further_charges_may_be_stable": true, "transition_levels": [{"charges": "+3/+2", "above_valence_band_eV": 1.87, "below_conduction_band_eV": 6.09}, {"charges": "+2/+1", "above_valence_band_eV": 2.13, "below_conduction_band_eV": 5.84}, {"charges": "+1/0", "above_valence_band_eV": 3.33, "below_conduction_band_eV": 4.63}, {"charges": "0/-1", "above_valence_band_eV": 5.72, "below_conduction_band_eV": 2.25}], "formation_energy_with_fermi_level_at_valence_band_top_eV": {"+3": null, "+2": null, "+1": null, "0": 2.18, "-1": 7.9}, "formation_energy_with_fermi_level_in_mid_gap_eV": 2.18, "growth_for_these_energies": {"favours_the_defect": "most", "chemical_potentials_from_elements_at_0_K_eV": {"S": 0.0, "F": -2.86}, "in_equilibrium_with": ["elemental S", "solid KAsF₄ (structure by analogy)"]}, "unpaired_electrons": {"+3": null, "+2": 1, "+1": null, "0": 1, "-1": 0}, "capture_of_a_carrier": {"charge_before": -1, "captures": "hole", "zero_phonon_line_eV": 5.72, "relaxation_energy_eV": 1.32, "mean_phonon_energy_meV": 53, "huang_rhys_factor": 25.1, "classical_barrier_to_nonradiative_capture_eV": 3.67, "emission_peak_if_radiative_eV": 4.4, "emission_width_at_300_K_eV": 0.71}}, "structure": {"cell": {"a": 7.376, "c": 7.153}, "sites": [["K", "3a", 0, 0, 0], ["As", "3b", 0, 0, 0.5], ["F", "18h", 0.1104, 0.8896, 0.6424]], "relaxed_in": "r²SCAN", "starting_structure": "a calculated one from the Materials Project"}, "ground_state": {"method": "r²SCAN", "program": "our DFT code", "energy_above_hull_meV_per_atom": 0, "magnetic_order": "none"}, "notes_on_the_results": {"notes": ["Aligned by the mean electrostatic potential, HSE06's valence-band top lies 1.17 eV below r²SCAN's, and its conduction-band bottom 0.51 eV above r²SCAN's, whose gap is 6.28 eV with the supercell's settings. Unless it is said below, a deep level stays put while those edges move, so its depth changes by that edge's shift.", "The formation energies and levels are from single points in our DFT code with r²SCAN, at the same k-point, on the structures that VASP relaxed: the perfect cell's and the defect's at charges of +3, +2, +1, 0 and −1. The elements' energies are our DFT code's too, as the chemical potentials are. The structures, the spins, the orbitals that decide which states count and the relaxation that follows a capture are VASP's. So are r²SCAN's own gap and band edges above, and the energy by which the perfect crystal traps a carrier, which therefore compares only roughly with the energies here.", "At a charge of −1, it has 1 As at 2.08 Å and 2 K at 2.95 Å, where F had 1 As at 1.74 Å and 2 K at 2.85 to 2.92 Å. At a charge of 0, with one unpaired electron and 85% of the atoms' spin on one S, it has 1 As at 2.21 Å and 2 K at 3.03 to 3.08 Å, where F had 1 As at 1.74 Å and 2 K at 2.85 to 2.92 Å, and lies 0.3 Å off the site. At a charge of +1, it has 1 F at 1.74 Å, where F had 1 As at 1.74 Å (of which 1 As is now 2.30 Å away), and lies 0.6 Å off the site, and one F atom has moved 0.9 Å towards the defect's site. At a charge of +2, with one unpaired electron and 76% of the atoms' spin on one S, it has 1 F at 1.63 Å, where F had 1 As at 1.74 Å (of which 1 As is now 2.44 Å away), and lies 0.7 Å off the site, and one F atom has moved 1.1 Å towards the defect's site. At a charge of +3, it has 2 F at 1.56 Å, where F had 1 As at 1.74 Å (of which 1 As is now 2.35 Å away), and lies 0.5 Å off the site, and 2 F atoms have moved 1.3 to 1.4 Å towards the defect's site.", "At a charge of −1 the defect can capture a hole from the valence-band top, which frees 5.72 eV. The atoms then move, by 4.4 amu^½ Å in mass-weighted distance, and give 1.32 eV to phonons, so the emission peaks at 4.40 eV. Of that relaxation, 0.64 eV is the correction for the cell's size, mostly for the ions' polarisation beyond it. The motion and its forces are only those within the cell. By the forces that set off that motion, the phonons' mean energy is 53 meV, and so the Huang–Rhys factor is 25. That makes the band 0.62 eV wide at half its height in the cold, and 0.71 eV at 300 K. The two states' parabolas cross 3.7 eV up, which is the classical barrier to capture without light. Any error in HSE06's gap passes into these energies. Stiff modes rule the phonons' mean energy, so the Huang–Rhys factor is a lower bound. The hole is taken from its band's edge, though by this method it first traps itself in this crystal, by 1.40 eV, which would lower the zero-phonon line by as much. In our tests in GaN, this method's emission peaks were 0.15 to 0.9 eV too low.", "At a charge of +3 at least one starting structure didn't settle, or rearranged the whole cell, and is left out.", "F₂ is taken as no richer than at 1000 K and 1 bar, and all else is at 0 K. With the Fermi level near enough to the valence-band top, or less than 0.06 eV below the conduction-band bottom, its energy is below zero, so it would form until it had pushed the Fermi level back.", "The size correction reaches 3.9 eV, so the energy at a charge of +3 and +2 is less sure. No charge more positive than +3 was calculated, though it may reach one, so a level may be missing, and the formation energy too high. Only the nearest neighbours are listed, so longer bonds may be left out. HSE06 often makes so wide a gap too narrow, by a few tenths of an eV or, in the widest, by over 2 eV, so levels may lie further from one edge or both than is given, and one just inside the true gap may be missed. The edges' error also passes into the formation energies of charged states, and of those with a shallow or localised carrier.", "Another form of this crystal is 2 meV per atom lower, so this one may be unstable to a distortion that this supercell can't hold.", "At one or more charges, the potentials at the distant atoms, on which the correction for the supercell's size is aligned, disagree among themselves. So that correction is unusually uncertain there, and the values that it's likeliest to spoil aren't given.", "With two or more holes, this defect may have a lower structure than the search found, since the atoms around it can then bond or move in more ways than were tried. So the values that this is likeliest to change aren't given, and the others are for the structures that were found."]}, "run_times": {"this_property": ["Our DFT code, r²SCAN single point (8 atoms, 100 k-points): 7 s on 4 vCPUs (AMD EPYC).", "Our DFT code, HSE06 single point (8 atoms, 54 k-points): 8 s on 16 vCPUs (AMD EPYC).", "Our DFT code, r²SCAN single point with band energies (8 atoms, 160 k-points, bands at 4 k-points): 10 s on 4 vCPUs (AMD EPYC).", "Our DFT code, r²SCAN DFPT Γ-point phonons, permittivity and Born charges with their ground state (8 atoms, 100 k-points, further k-points of its own for the field's response): 16 s on 16 vCPUs (AMD EPYC).", "pydefect, finite-size charge corrections, 17 runs: 2 to 4 s each on 4 vCPUs (AMD EPYC), summing to 44 s.", "Our DFT code, r²SCAN single point, 6 runs (64 atoms, 1 k-point): from 20 s to 50 s (spin-polarised) on 4 vCPUs (Intel Xeon), summing to 3.1 min.", "Its runs, timed or not, include those on the perfect crystal, and any on an element, but not those behind its hull of competing phases."]}}